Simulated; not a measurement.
{"formula": "Ti2PdPtCu2Al2", "space_group": "P-4m2", "property": "relaxed structure and formation energy", "method": {"name": "r²SCAN", "program": "dft", "known_error": "On alloys and other crystals with few anions or none in our tests, it missed measured formation enthalpies by 0.05 eV per atom and volumes by 1.5% on average. Its competing phases and elements may have used any of our builds. Put on one zero, their energies agreed within 0.13 meV per atom in nine of ten, but about one magnetic run in fifty ended in another state."}, "notes": ["A learned potential took the relaxation's first steps, and DFT finished it. No distortion of lower symmetry was looked for, except any that an order of spins or orbitals brings, so the crystal may be unstable against one.", "The values with spin–orbit coupling rest on a further run, with no atom moved. All the others leave it out.", "The hull is built from a list of measured and predicted phases of these elements, in the same method. Most of those were relaxed by a learned potential and then loosely by DFT, which in a few left the potential's cell as it was.", "In our tests the cohesive energies of 22 transition metals missed by 0.4 eV per atom on average, and a compound carries its elements' errors in proportion.", "The states at the Fermi level are averaged over about 0.1 eV.", "A label such as Cu1 counts that element's sites, in the structure's order.", "Our list of phases has no other structure of this formula, so none was compared."], "values": {"formation_energy_eV_per_atom": -0.667, "energy_above_hull_meV_per_atom": 3, "cohesive_energy_eV_per_atom": 4.93, "band_gap_eV": 0.0, "states_at_fermi_level_per_eV_per_atom": 0.44, "unenhanced_sommerfeld_coefficient_mJ_per_K2_per_mol_of_atoms": 1.03, "density_g_per_cm3": 8.42, "volume_Å3_per_atom": 14.26, "magnetic_order": "none", "formation_energy_with_spin_orbit_eV_per_atom": -0.664, "band_gap_with_spin_orbit_eV": 0.0, "states_at_fermi_level_with_spin_orbit_per_eV_per_atom": 0.43, "dimensions_of_bonding": 3, "is_polar": false, "nearest_neighbours_Å": {"Cu–Al": 2.64, "Pd–Al": 2.64, "Ti–Cu": 2.64, "Ti–Pt": 2.64}, "neighbours": {"Ti": "2 Pt at 2.64 Å, 4 Cu (2 at 2.64 and 2 at 2.65 Å), 2 Pd at 2.65 Å and 6 Al (1 at 3.05 and 5 at 3.06 Å)", "Pd": "4 Al at 2.64 Å, 4 Ti at 2.65 Å and 6 Cu (2 at 3.05 and 4 at 3.06 Å)", "Pt": "4 Ti at 2.64 Å, 4 Al at 2.65 Å and 6 Cu (2 at 3.05 and 4 at 3.06 Å)", "Cu1": "4 Al at 2.64 Å, 4 Ti at 2.65 Å, 2 Pt at 3.05 Å and 4 Pd at 3.06 Å", "Cu2": "4 Ti at 2.64 Å, 4 Al at 2.65 Å, 2 Pd at 3.05 Å and 4 Pt at 3.06 Å", "Al": "2 Pd at 2.64 Å, 4 Cu (2 at 2.64 and 2 at 2.65 Å), 2 Pt at 2.65 Å and 6 Ti (1 at 3.05 and 5 at 3.06 Å)"}, "lowest_mixture_of_other_formulas": [{"formula": "TiPdCuAl", "space_group": "F-43m", "share_of_atoms": 0.5, "formation_energy_eV_per_atom": -0.569, "structure_is_from": "OQMD"}, {"formula": "TiPtCuAl", "space_group": "F-43m", "share_of_atoms": 0.5, "formation_energy_eV_per_atom": -0.77, "structure_is_from": "OQMD"}], "energy_above_that_mixture_meV_per_atom": 3}, "structure": {"cell": {"a": 4.321, "c": 6.109}, "sites": [["Ti", "2g", 0, 0.5, 0.2511], ["Pd", "1a", 0, 0, 0], ["Pt", "1c", 0.5, 0.5, 0.5], ["Cu", "1b", 0.5, 0.5, 0], ["Cu", "1d", 0, 0, 0.5], ["Al", "2g", 0, 0.5, 0.7521]], "relaxed_in": "r²SCAN", "before_relaxation": {"source": "a calculated one from the Open Quantum Materials Database", "space_group": "P-4m2", "cell": {"a": 4.342, "c": 6.146}, "sites": [["Ti", "2g", 0, 0.5, 0.2511], ["Pd", "1a", 0, 0, 0], ["Pt", "1c", 0.5, 0.5, 0.5], ["Cu", "1b", 0.5, 0.5, 0], ["Cu", "1d", 0, 0, 0.5], ["Al", "2g", 0, 0.5, 0.7516]]}}, "notes_on_the_results": {"notes": ["The formation energy is relative to ω-Ti (lower in r²SCAN than its usual form), fcc Pd (ferromagnetic in r²SCAN, unlike the real metal; the moments lower that metal by about 10 meV per Pd atom), fcc Pt, fcc Cu and fcc Al.", "No lower state came from starting with parallel or opposed spins."]}, "run_times": {"relaxation_and_ground_state": ["The learned potential PET-MAD, first guess at the structure, which DFT may not use (8 atoms): 12 s on 4 vCPUs (AMD EPYC).", "r²SCAN single point, 11 runs: from 8 s (8 atoms, 256 k-points, light settings) to 37 s (16 atoms, 128 k-points, spin-polarised, light settings) on 4 vCPUs (AMD EPYC), summing to 3.6 min.", "r²SCAN relaxation (8 atoms, 360 k-points, 4 steps): 18 s on 4 vCPUs (AMD EPYC).", "r²SCAN single point with band energies (8 atoms, 392 k-points, bands at 193 k-points): 25 s on 4 vCPUs (AMD EPYC).", "r²SCAN single point with density of states (8 atoms, 245 k-points, 1,960-point k-mesh for the density of states): 17 s on 4 vCPUs (AMD EPYC).", "r²SCAN+SOC single point with density of states (8 atoms, 245 k-points, 1,960-point k-mesh for the density of states): 29 s on 16 vCPUs (AMD EPYC).", "Together these used 27 vCPU-minutes."]}}